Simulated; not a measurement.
{"material": "amorphous SiO₂/largely crystalline HfO₂ with an oxide layer of 50% Ag and 50% Ba", "family": "dipole layers between amorphous silica and largely crystalline hafnia", "design": {"dopant": "Ag", "codopant": "Ba", "share": 50}, "added_cations_1e14_per_cm2": {"Ag": 3.63, "Ba": 3.63}, "method": "Learned potentials made this structure. NEP89 quenched the two films, and PET-MAD relaxed them, and then, with every mass set to 25 u, melted the middle of the stack at 5000 K, held it at 3200 K for 4.5 ps, cooled it to 1400 K in 9 ps and then to 100 K, and relaxed it. r²SCAN at 500 eV (PAW, Γ point, dipole correction) then relaxed it for up to 12 steps, towards 0.12 eV/Å. Atoms tagged 0 stayed where the potentials put them, and those tagged 2 moved as one body. The undoped stacks' and crystalline oxides' values were calculated beforehand in the DFT code, with the same PAW files. A threshold shift is the vacuum step of a blank, which is the same stack with a layer of HfO₂, less this stack's.", "check_against_measurements": "This method missed its check: for six elements, differences between mean shifts were 0.32 V off, where 0.25 was allowed and predicting no change gives 0.44. That supports a large change's direction, and not its size. The other quantities are unchecked. No measured shift was compared for Ag. No measured shift was compared for Ba.", "limits": "There is no silicon channel, gate metal or fixed charge, and the layer was put at the interface by hand. The potentials have no explicit long-range electrostatics. PET-MAD's energies favour large dipoles more than r²SCAN's do, so it probably exaggerates differences between layers. The slab's free faces can set its gap. The melt's height is fixed by an assumed volume for each oxide, which the added thickness mostly repeats.", "note": "This is one small glass. Its step scatters from glass to glass by 0.6 to 1.2 V, depending on the layer, so only the mean of many is a prediction. A state's shares are as the DFT code divides it among the atoms, and another division would give other shares.", "zero_of_the_shifts": "The blank only adds HfO₂ to HfO₂, which should shift nothing, yet its vacuum step lies 0.26 ± 0.05 V from that of the stack with no layer, for an unknown cause. So the zero of these shifts is unsure by about that much, and those from the blank were mostly more negative than the measured ones.", "threshold_shift_of_all_cells_V": {"mean": -1.157, "standard_error": 0.089, "cells": 121, "mean_from_the_stack_with_no_layer": -0.899}, "r2SCAN": {"vacuum_step_hafnia_less_silica_eV": -0.041, "slab_gap_eV": 2.454, "highest_filled_state_shares": {"O": 0.58, "Si": 0.0, "Hf": 0.03, "Ba": 0.01, "Ag": 0.37}, "lowest_empty_state_shares": {"O": 0.45, "Si": 0.05, "Hf": 0.02, "Ba": 0.05, "Ag": 0.43}, "threshold_shift_V": -0.91, "largest_force_left_eV_per_angstrom": 0.092, "dopants": {"Ag": {"effective_coordination_number": 3.3, "oxygen_bond_angstrom": 2.273, "share_of_its_oxygens_on_Si": 0.73, "share_of_its_oxygens_on_Hf": 0.27}, "Ba": {"effective_coordination_number": 5.23, "oxygen_bond_angstrom": 2.666, "share_of_its_oxygens_on_Si": 0.39, "share_of_its_oxygens_on_Hf": 0.67}}, "Si_O_Si_bridges": 45, "oxygens_on_one_Si": 6, "O_O_bonds": 0}, "structure_from_the_learned_potentials": {"cell_angstrom": [10.5, 10.5, 29.0], "elements": "O O O O Si O O Si O O O Si O O Si O O Si O O O O O O O O O O Si O Si O Si O O Si O Si O O O O Si O Si O O Si O O Si Si Si O O Si O O O O O Si Si O Si Si O Si Si Si O O O O O O O O O O Hf Hf Hf Hf Hf O Hf O O Hf Hf O O O O O O O O Hf O O O Hf Hf O Hf O O Hf Hf O Hf O O Hf O O O O O O Hf O O Hf Hf Hf O O Hf Hf Hf O Hf O O O O O O O O O Ba O O O O Ag Ba O Ba Ag Ba Ag O Ag", "tags": "01000010101100001000110010110110011101110110101010101000111111100011011021212121222121112212122222112212122111122221211112211211211122221111122111111111111111", "positions_angstrom": [[1.927, 1.31, 7.627], [7.893, 9.0, 12.57], [3.949, 4.829, 5.856], [0.362, 1.265, 5.506], [1.901, 1.433, 5.994], [4.692, 8.739, 5.371], [7.61, 6.385, 12.068], [2.369, 4.428, 5.985], [1.28, 1.271, 12.297], [0.579, 6.617, 7.429], [0.754, 6.791, 11.851], [1.973, 5.755, 12.237], [9.398, 4.539, 7.206], [5.057, 4.369, 8.056], [8.849, 8.543, 6.051], [2.846, 0.21, 5.479], [0.524, 9.272, 12.018], [0.757, 1.27, 8.743], [10.086, 7.746, 5.33], [2.122, 8.178, 5.85], [9.231, 0.536, 11.456], [9.092, 4.315, 11.098], [7.41, 8.107, 5.418], [7.438, 3.297, 8.432], [3.11, 2.072, 13.97], [5.612, 6.641, 6.665], [4.799, 8.017, 9.663], [2.347, 8.279, 10.322], [5.364, 5.053, 6.625], [8.643, 7.061, 14.308], [2.866, 0.985, 12.827], [6.166, 9.104, 7.49], [8.04, 3.655, 6.955], [1.273, 4.281, 11.743], [0.284, 5.211, 9.52], [8.791, 8.019, 9.212], [9.86, 1.13, 7.938], [0.339, 0.273, 11.429], [3.945, 1.092, 11.584], [0.507, 2.651, 9.732], [2.357, 2.89, 5.432], [7.913, 9.198, 9.949], [7.938, 5.495, 10.785], [6.804, 4.389, 6.144], [0.129, 4.018, 10.582], [1.598, 4.3, 7.441], [3.339, 6.205, 11.443], [5.981, 8.136, 6.182], [6.606, 0.566, 11.405], [1.528, 5.65, 5.231], [5.25, 1.071, 10.629], [9.491, 1.085, 6.351], [6.091, 3.761, 9.196], [8.904, 10.156, 5.9], [3.611, 9.394, 7.677], [0.962, 7.053, 5.912], [5.331, 2.574, 9.997], [10.278, 8.163, 9.781], [8.293, 6.514, 9.566], [0.93, 0.183, 9.906], [6.551, 4.786, 10.347], [7.896, 10.06, 11.339], [3.442, 7.093, 9.974], [8.875, 8.168, 7.625], [4.966, 9.235, 8.568], [0.256, 5.11, 7.944], [3.114, 6.107, 8.82], [7.525, 7.519, 13.235], [3.306, 9.262, 6.078], [0.881, 8.105, 10.919], [5.108, 0.12, 9.36], [8.444, 2.309, 6.131], [2.649, 6.573, 23.707], [2.67, 0.151, 20.094], [2.645, 1.324, 23.71], [4.055, 0.43, 17.857], [6.147, 9.013, 23.766], [2.749, 4.242, 16.222], [4.394, 1.364, 21.756], [0.837, 10.336, 18.153], [9.648, 5.202, 22.236], [4.397, 2.617, 23.34], [0.898, 7.866, 23.338], [9.709, 4.092, 18.296], [7.896, 7.866, 23.337], [4.578, 8.266, 18.399], [0.911, 6.576, 19.712], [2.854, 9.959, 13.375], [7.896, 1.366, 21.755], [0.897, 2.616, 23.338], [0.892, 1.441, 19.53], [2.648, 9.014, 23.769], [0.944, 5.406, 18.117], [0.899, 4.087, 21.95], [0.893, 1.365, 21.754], [2.648, 3.765, 23.767], [9.646, 6.57, 23.708], [7.894, 6.616, 21.753], [2.407, 7.892, 19.613], [2.777, 9.41, 18.307], [6.145, 6.573, 23.708], [9.647, 3.762, 23.761], [9.923, 7.913, 19.623], [2.65, 10.452, 22.241], [9.42, 9.454, 18.345], [6.147, 1.324, 23.71], [6.147, 5.202, 22.237], [9.692, 2.655, 19.78], [9.694, 5.353, 20.134], [8.089, 6.906, 19.74], [4.493, 1.605, 19.554], [7.897, 9.339, 21.95], [6.147, 10.453, 22.24], [9.648, 9.01, 23.761], [6.148, 3.764, 23.764], [7.844, 1.652, 19.584], [4.395, 6.614, 21.751], [6.485, 5.417, 16.385], [6.169, 5.804, 19.933], [2.662, 2.629, 19.621], [4.258, 5.478, 18.135], [4.397, 4.087, 21.95], [4.397, 7.864, 23.338], [6.107, 7.607, 13.988], [8.206, 5.714, 18.193], [7.898, 2.617, 23.338], [8.323, 6.229, 16.195], [6.186, 4.359, 18.269], [4.397, 9.337, 21.951], [2.654, 5.38, 20.121], [2.6, 4.097, 18.182], [4.237, 6.776, 19.624], [9.649, 10.452, 22.238], [0.901, 9.338, 21.951], [2.648, 5.202, 22.237], [7.897, 4.089, 21.949], [6.131, 0.366, 20.012], [9.56, 4.74, 16.185], [7.86, 3.179, 18.05], [9.604, 0.155, 20.121], [8.204, 0.494, 17.928], [9.648, 1.32, 23.71], [0.896, 6.613, 21.753], [9.256, 8.084, 16.758], [0.956, 3.546, 14.775], [6.128, 2.926, 19.862], [4.675, 2.989, 17.851], [2.101, 5.789, 13.819], [2.436, 8.553, 16.492], [3.054, 3.98, 9.495], [6.208, 9.696, 17.142], [7.55, 8.523, 18.874], [4.115, 6.323, 15.636], [4.155, 2.422, 15.83], [0.63, 8.132, 14.707], [3.382, 10.382, 15.588], [0.825, 2.82, 17.854], [4.603, 8.872, 13.429]]}, "structure_after_r2SCAN": {"cell_angstrom": [10.5, 10.5, 29.0], "elements": "O O O O Si O O Si O O O Si O O Si O O Si O O O O O O O O O O Si O Si O Si O O Si O Si O O O O Si O Si O O Si O O Si Si Si O O Si O O O O O Si Si O Si Si O Si Si Si O O O O O O O O O O Hf Hf Hf Hf Hf O Hf O O Hf Hf O O O O O O O O Hf O O O Hf Hf O Hf O O Hf Hf O Hf O O Hf O O O O O O Hf O O Hf Hf Hf O O Hf Hf Hf O Hf O O O O O O O O O Ba O O O O Ag Ba O Ba Ag Ba Ag O Ag", "tags": "01000010101100001000110010110110011101110110101010101000111111100011011021212121222121112212122222112212122111122221211112211211211122221111122111111111111111", "positions_angstrom": [[1.927, 1.31, 7.627], [8.077, 8.999, 12.542], [3.949, 4.829, 5.856], [0.362, 1.265, 5.506], [1.901, 1.433, 5.994], [4.692, 8.739, 5.371], [7.624, 6.394, 12.1], [2.369, 4.428, 5.985], [1.46, 1.096, 12.322], [0.579, 6.617, 7.429], [0.915, 6.723, 11.875], [2.116, 5.636, 12.154], [9.398, 4.539, 7.206], [5.057, 4.369, 8.056], [8.849, 8.543, 6.051], [2.846, 0.21, 5.479], [0.534, 9.19, 11.965], [0.757, 1.27, 8.743], [10.086, 7.746, 5.33], [2.122, 8.178, 5.85], [9.347, 0.566, 11.468], [9.096, 4.331, 11.078], [7.41, 8.107, 5.418], [7.438, 3.297, 8.432], [3.395, 1.47, 14.054], [5.612, 6.641, 6.665], [4.83, 7.998, 9.627], [2.371, 8.207, 10.242], [5.364, 5.053, 6.625], [9.033, 7.012, 14.175], [3.037, 0.621, 12.734], [6.166, 9.104, 7.49], [8.04, 3.655, 6.955], [1.324, 4.206, 11.688], [0.313, 5.198, 9.517], [8.832, 8.005, 9.215], [9.86, 1.13, 7.938], [0.437, 0.209, 11.425], [4.059, 1.05, 11.534], [0.488, 2.639, 9.715], [2.357, 2.89, 5.432], [8.025, 9.233, 9.933], [7.935, 5.513, 10.803], [6.804, 4.389, 6.144], [0.129, 4.001, 10.575], [1.598, 4.3, 7.441], [3.396, 6.045, 11.207], [5.981, 8.136, 6.182], [6.722, 0.558, 11.383], [1.528, 5.65, 5.231], [5.364, 1.048, 10.606], [9.491, 1.085, 6.351], [6.102, 3.77, 9.203], [8.904, 10.156, 5.9], [3.611, 9.394, 7.677], [0.962, 7.053, 5.912], [5.4, 2.557, 9.992], [10.325, 8.037, 9.774], [8.269, 6.522, 9.567], [0.979, 0.167, 9.88], [6.548, 4.802, 10.355], [8.029, 10.072, 11.334], [3.47, 7.059, 9.834], [8.875, 8.168, 7.625], [4.966, 9.235, 8.568], [0.256, 5.11, 7.944], [3.173, 6.173, 8.591], [7.813, 7.527, 13.268], [3.306, 9.262, 6.078], [0.938, 8.018, 10.907], [5.191, 0.113, 9.333], [8.444, 2.309, 6.131], [3.385, 6.338, 23.545], [3.388, -0.092, 19.932], [3.381, 1.089, 23.548], [4.837, 0.185, 17.738], [6.883, 8.778, 23.604], [3.478, 3.968, 16.053], [5.13, 1.128, 21.594], [1.562, 10.118, 17.986], [10.384, 4.967, 22.074], [5.134, 2.382, 23.178], [1.634, 7.63, 23.175], [10.415, 3.882, 18.16], [8.632, 7.631, 23.175], [5.301, 8.009, 18.214], [1.643, 6.339, 19.552], [3.022, 9.531, 12.954], [8.632, 1.131, 21.593], [1.634, 2.38, 23.176], [1.609, 1.208, 19.366], [3.384, 8.779, 23.607], [1.674, 5.184, 17.936], [1.635, 3.852, 21.787], [1.629, 1.13, 21.592], [3.384, 3.53, 23.605], [10.382, 6.335, 23.546], [8.631, 6.381, 21.591], [3.141, 7.646, 19.44], [3.536, 9.192, 18.184], [6.882, 6.338, 23.546], [10.384, 3.526, 23.599], [10.66, 7.672, 19.421], [3.386, 10.217, 22.079], [10.129, 9.236, 18.191], [6.883, 1.089, 23.548], [6.883, 4.967, 22.075], [10.418, 2.434, 19.616], [10.423, 5.123, 19.959], [8.816, 6.694, 19.58], [5.237, 1.366, 19.408], [8.633, 9.104, 21.788], [6.883, 10.218, 22.078], [10.384, 8.775, 23.599], [6.884, 3.529, 23.602], [8.569, 1.414, 19.419], [5.131, 6.379, 21.589], [7.15, 5.193, 16.226], [6.896, 5.572, 19.762], [3.376, 2.378, 19.448], [4.964, 5.246, 17.975], [5.133, 3.852, 21.788], [5.133, 7.629, 23.176], [6.499, 7.723, 14.183], [8.911, 5.507, 18.024], [8.634, 2.382, 23.176], [8.96, 6.033, 16.046], [6.899, 4.128, 18.123], [5.133, 9.102, 21.789], [3.38, 5.134, 19.952], [3.324, 3.845, 18.028], [4.962, 6.533, 19.465], [10.385, 10.217, 22.076], [1.637, 9.103, 21.789], [3.384, 4.967, 22.075], [8.633, 3.854, 21.787], [6.871, 0.134, 19.866], [10.216, 4.578, 15.994], [8.589, 2.963, 17.882], [10.325, -0.072, 19.948], [8.914, 0.271, 17.748], [10.384, 1.085, 23.548], [1.632, 6.378, 21.591], [9.938, 7.884, 16.588], [1.526, 3.279, 14.781], [6.874, 2.699, 19.705], [5.387, 2.772, 17.731], [2.444, 5.611, 13.699], [3.142, 8.378, 16.331], [3.049, 4.057, 9.424], [6.913, 9.435, 16.902], [8.268, 8.307, 18.726], [4.713, 6.136, 15.558], [4.89, 2.184, 15.659], [1.189, 7.959, 14.608], [3.57, 10.309, 15.495], [1.526, 2.603, 17.674], [4.87, 8.73, 13.399]]}, "run_times": ["melt and quench of 2 cells with the learned potential PET-MAD, 64 runs (158 atoms): 1,926 to 5,491 s each on 4 vCPUs (AMD EPYC, Intel Xeon).", "r²SCAN relaxation, 122 runs (158 atoms): 113 to 1,238 s each on 16 vCPUs (AMD EPYC, Intel Xeon).", "HSE06 single point, 3 runs (158 atoms): 436 to 869 s each on 16 vCPUs (AMD EPYC, Intel Xeon)."]}